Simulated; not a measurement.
{"formula": "FeSc4Cl5", "space_group": "P4_2/nnm", "property": "orbital make-up of the electronic states", "method": {"name": "r²SCAN, with Löwdin's projections of the states", "program": "our DFT code", "known_error": "In our tests on 61 crystals, our DFT code and VASP agreed within 0.05 eV on a centre and 1 point on a share nine times in ten, but another choice of orbitals often changes a share by 10 to 60% of itself, and typically moves a centre by 0.1 eV, or by 0.3 for an early metal's d and 0.7 for a metal's p."}, "notes": ["Our DFT code projects the states on free atoms' orbitals, made orthogonal by Löwdin's method, and our own script averages over energy, so counts and shares are approximate.", "A shell's centre is the mean energy of the middle 80% of its filled states, over all its element's atoms, and its marks are the means around their 10% and 90% points. Its count includes its share of the bonds, so a formally empty shell has one too.", "Energies are from the valence-band top, and states are counted down to −12 eV, or −17 for Sc 3d and Cl 3p. A shell may have gaps between its marks, so its centre is a mean and needn't be a level. Weight in a distant band can pull a mark far out, and the centre too.", "The shares of the highest filled and the lowest empty state are means over any states that are degenerate with them. Those within 0.3 eV can differ, since a flatter band nearby can outweigh that state.", "The rest of the states lies in shells that aren't named, such as most elements' outer s, or in no orbital, as between the atoms. Most metals' empty p shells aren't projected on, so their neighbours' counts and shares take in part of that weight.", "The d shell of Sc is wide enough to take in part of the neighbours' states, so its weight in the filled states can be too high.", "The remaining notes are on the crystal's structure and ground state.", "r²SCAN can choose the wrong magnetic order, or give one to a crystal that really has none."], "caution": "The crystal's structure or ground state is in some doubt; see the notes after the results.", "values": {"filled_shells": {"Fe 3d": {"electrons_per_atom": 6.9, "centre_eV": -1.28, "lower_mark_eV": -2.0, "upper_mark_eV": -0.8}, "Sc 3d": {"electrons_per_atom": 1.8, "centre_eV": -2.05, "lower_mark_eV": -6.2, "upper_mark_eV": -0.1}, "Cl 3p": {"electrons_per_atom": 5.5, "centre_eV": -5.81, "lower_mark_eV": -7.0, "upper_mark_eV": -4.8}}, "shares_within_0.3_eV_of_the_valence_band_top_percent": {"Sc 3d": 61, "Fe 3d": 9, "Cl 3p": 6, "the rest": 24}, "shares_within_0.3_eV_of_the_conduction_band_bottom_percent": {"Sc 3d": 83, "Cl 3p": 7, "Fe 3d": 5, "the rest": 6}, "shares_of_the_highest_filled_state_percent": {"Sc 3d": 59, "Cl 3p": 9, "Fe 3d": 7, "the rest": 25}, "shares_of_the_lowest_empty_state_percent": {"Sc 3d": 83, "Cl 3p": 7, "Fe 3d": 4, "the rest": 6}}, "structure": {"origin_choice": 2, "cell": {"a": 10.599, "c": 15.393}, "sites": [["Fe", "8m", 0.1491, 0.8509, 0.1809], ["Sc", "8m", 0.1154, 0.8846, 0.3452], ["Sc", "8m", 0.1366, 0.8634, 0.0222], ["Sc", "16n", 0.0783, 0.1332, 0.8272], ["Cl", "8k", 0.1168, 0.1168, 0], ["Cl", "8m", 0.1073, 0.8927, 0.8388], ["Cl", "8m", 0.126, 0.874, 0.5182], ["Cl", "16n", 0.1284, 0.1462, 0.3365]], "relaxed_in": "r²SCAN", "starting_structure": "a calculated one from the Materials Project"}, "ground_state": {"method": "r²SCAN", "program": "our DFT code", "energy_above_hull_meV_per_atom": 0, "magnetic_order": "antiferromagnetic", "kind_of_order_is_decided_in_this_method": false}, "notes_on_the_results": {"notes": ["The remaining notes are on the crystal's structure and ground state.", "The magnetic order is undecided, since the lowest states are too close to rank with confidence.", "Without a U, the gap in r²SCAN of a compound with moments on an open d shell can be several times too narrow."]}, "run_times": {"this_property": ["Our DFT code, r²SCAN single point with density of states, 2 runs (80 atoms, 3×3×3 k-mesh, 144-point k-mesh for the density of states, spin-polarised): 48 to 62 min each on 16 vCPUs (Intel Xeon)."]}}